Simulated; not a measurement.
{"formula": "MnIn2Cl2F2", "space_group": "C2/m", "property": "effective masses", "method": {"name": "r²SCAN+U+rVV10 without spin–orbit coupling or phonons, as the bare bands' conductivity masses, averaged over each edge's carriers at 300 K", "program": "The DFT code and BoltzTraP2 26.3.1", "known_error": "We have no test on magnets, whose masses depend strongly on the functional and the U."}, "notes": ["The layers lie in the ab plane.", "A carrier's mass is the harmonic mean over directions.", "The distance to the next band is the least at one k-point, among the states within 0.1 eV of the edge.", "Spin–orbit coupling on its heavy atoms can change the masses markedly.", "The moments are held in their order, which a real crystal may have lost at 300 K. Another order, even of nearly the same energy, can halve or double a heavy mass.", "These masses can depend strongly on the U, and with the same U two codes differed by a quarter in one of our tests. Real carriers in such a crystal may hop as small polarons, which are left out.", "The remaining notes are on the crystal's structure and ground state.", "In our tests on five chlorides and bromides, the gap in r²SCAN with a U was up to 1.5 eV too narrow. We have tested no fluoride, whose gap may be several eV too narrow.", "r²SCAN+U+rVV10 can choose the wrong magnetic order, or give one to a crystal that really has none."], "values": {"electron_mass_mₑ": 0.46, "electron_masses_by_direction_mₑ": {"along b": 0.26, "at 14° from [10−1]": 0.51, "at 18° from [101]": 1.2}, "electron_mass_within_layers_mₑ": 0.38, "electron_density_of_states_mass_mₑ": 0.84, "effective_density_of_conduction_states_at_300_K_per_cm3": 1.9e+19, "distance_to_the_next_conduction_band_of_its_spin_eV": 0.36, "hole_mass_mₑ": 1.2, "hole_masses_by_direction_mₑ": {"at 14° from a": 0.77, "along b": 1.0, "at 14° from the normal to the ab plane": 3.8}, "hole_mass_within_layers_mₑ": 0.9, "hole_density_of_states_mass_mₑ": 2.5, "effective_density_of_valence_states_at_300_K_per_cm3": 9.7e+19, "distance_to_the_next_valence_band_of_its_spin_eV": 0.34}, "structure": {"cell": {"a": 12.344, "b": 3.646, "c": 7.002, "beta": 107.66}, "sites": [["Mn", "2a", 0, 0, 0], ["In", "4i", 0.2137, 0, 0.7242], ["Cl", "4i", 0.4818, 0, 0.7425], ["F", "4i", 0.1774, 0, 0.0509]], "relaxed_in": "r²SCAN+U+rVV10 (U = 1.7 eV on Mn)", "starting_structure": "a calculated one from the Alexandria database"}, "ground_state": {"method": "r²SCAN+U+rVV10", "program": "dft", "energy_above_hull_meV_per_atom": 28, "magnetic_order": "antiferromagnetic"}, "notes_on_the_results": {"notes": ["The magnetic cell is twice as large as the crystal's primitive cell. That folds the bands, so the next band can be the same one, brought from another wavevector."]}, "run_times": {"this_property": ["r²SCAN+U+rVV10 single point with band energies, 6 runs (14 atoms, 144 k-points, spin-polarised): from 15 s (bands at 2 k-points) to 72 s (bands at 320 k-points) on 16 vCPUs (Intel Xeon), summing to 4.2 min.", "BoltzTraP2, band interpolation and Boltzmann transport (14 atoms, 10 bands, 600 irreducible k-points): 11 s on 4 vCPUs (Intel Xeon).", "Together these used 68 vCPU-minutes."]}}